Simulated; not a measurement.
{"material": "amorphous Ti₅₄Hf₄₆ oxide", "family": "amorphous high-κ oxides", "design": {"base": "Hf", "second": "Ti", "second_percent": 54, "third": null, "third_percent": 0, "fourth": null, "fourth_percent": 0, "nitrogen": 0}, "nominal_atomic_percent": {"Hf": 15.33, "O": 66.67, "Ti": 18.0}, "method": "One cell of this glass, which learned potentials quenched from the melt and DFT then relaxed. One cell's values scatter about the glass's. Springs kept the hot anions from pairing. So fast a quench leaves more disorder than a real glass has, and the composition may really crystallise or unmix. VASP then calculated the cells in r²SCAN+rVV10 at one k-point, without spin. A cell counts as relaxed if no force is over 0.15 eV/Å. A learned potential proposes how the ions follow a strain or a field, and directions in which it slides are pinned. That can leave one cell's modulus a fifth too high. The moduli are Voigt's averages, an upper bound. Neighbours are counted within 1.32 times the cation's usual distance to its three nearest anions, and their means are over the cations. The mean bond length averages each kind of bond's median. The formation energy is from the elements' crystals and molecules, whose runs had their own cutoff and k-meshes, with no correction. The electrons' responses are plain r²SCAN's. The spectrum is of independent electrons on a finer mesh, with the empty bands raised by HSE06's shift. Tauc's line is fitted where α is 30,000 to 200,000 per cm, and no gap is given where it ends well below the cells' lowest transitions. The index is at 633 nm, from ε∞ in a finite field, with that spectrum's dispersion.", "check_against_measurements": {"summary": "Against measurements on dense films and bulk glasses of oxides and oxynitrides, this method's mean error, and its root-mean-square error in a change, were: density 1% low and 5% (45 cases); Young's modulus 18% low and 21% (29 cases); index 1% high and 3% (34 cases); dielectric constant κ 3% low and 37% (76 cases); Tauc gap 13% low and 23% (31 cases, and 1 with no value). Over amorphous materials of all sorts, they were 1% high and 2% for 50 bond lengths, and 1% high and 13% for 53 coordination numbers. No formation energy or thermal conductivity was compared.", "properties": {"density": {"bar": "met", "least_change_taken_as_resolved": "12%"}, "Young's modulus": {"bar": "missed, with an error in a change of 21% (23% among films), against a bar of 11% and 64% for predicting no change", "least_change_taken_as_resolved": "26%"}, "refractive index": {"bar": "missed, with an error in a change of 4.1% among films, against a bar of 3.5% and 19% for predicting no change", "least_change_taken_as_resolved": "7%"}, "dielectric constant κ": {"bar": "missed, with an error in a change of 37% (45% among films), against a bar of 15% and 90% for predicting no change", "least_change_taken_as_resolved": "57%"}, "Tauc gap": {"bar": "missed, with an error in a change of 23%, against a bar of 9% and 39% for predicting no change", "least_change_taken_as_resolved": "26%"}, "mean bond length": {"bar": "missed, with an error in a change of 2.7% among films, against a bar of 2% and 22% for predicting no change", "least_change_taken_as_resolved": "4%"}, "mean coordination number": {"bar": "missed, with an error in a change of 13% (15% among films), against a bar of 10% and 69% for predicting no change", "least_change_taken_as_resolved": "17%"}}}, "atoms_in_the_cell": {"Hf": 15, "O": 66, "Ti": 18}, "density_g_per_cm3": 6.79, "youngs_modulus_gpa": 144.482, "mean_coordination": 6.303, "mean_bond_length_angstrom": 2.045, "formation_energy_ev_per_atom": -3.507, "static_dielectric_constant": 25.826, "refractive_index": 2.291, "tauc_gap_ev": 4.206, "bulk_modulus_gpa": 136.501, "shear_modulus_gpa": 54.58, "electronic_dielectric_constant": 5.005, "hse06_gap_between_levels_at_gamma_ev": 4.058, "failures": [], "structure_from_the_learned_potential": {"cubic_cell_side_angstrom": 10.443, "positions_angstrom": {"Hf": [[2.728, 6.618, 8.624], [3.527, 9.486, 9.682], [0.482, 9.276, 8.674], [5.973, 0.946, 7.32], [5.36, 1.834, 0.203], [5.078, 5.65, 5.297], [10.063, 1.276, 6.51], [2.76, 7.944, 3.442], [2.73, 4.457, 3.341], [2.982, 0.977, 2.308], [7.947, 8.585, 6.903], [8.16, 0.256, 9.836], [8.281, 3.952, 6.484], [8.131, 3.792, 9.85], [6.048, 9.328, 1.762]], "O": [[1.163, 0.118, 5.264], [9.192, 0.592, 4.636], [6.036, 7.487, 5.0], [9.007, 8.429, 8.779], [4.504, 0.753, 8.935], [4.801, 9.85, 6.588], [9.086, 2.064, 0.082], [2.258, 9.654, 7.66], [1.373, 2.238, 7.113], [10.152, 9.937, 0.182], [3.672, 1.573, 6.707], [6.865, 1.937, 9.118], [3.382, 2.37, 0.791], [9.944, 0.723, 8.502], [1.885, 8.303, 9.984], [1.694, 4.965, 7.547], [7.042, 5.114, 5.327], [8.905, 5.846, 9.184], [5.85, 1.914, 5.467], [10.032, 3.152, 5.605], [4.394, 5.847, 7.163], [5.113, 2.032, 2.393], [1.126, 5.084, 4.527], [8.792, 7.816, 5.081], [9.919, 9.205, 2.859], [4.061, 5.56, 9.816], [1.303, 5.577, 9.947], [9.196, 5.919, 3.398], [7.258, 8.849, 0.125], [4.781, 7.679, 1.019], [6.401, 3.578, 0.732], [7.178, 10.043, 8.196], [6.844, 0.642, 0.911], [2.641, 2.487, 3.611], [1.476, 4.282, 1.731], [4.217, 7.938, 8.716], [4.874, 3.918, 4.1], [3.801, 0.481, 4.331], [9.423, 3.724, 8.189], [6.466, 10.366, 3.511], [9.287, 4.601, 0.871], [6.301, 5.56, 2.663], [3.915, 4.758, 1.657], [9.712, 7.331, 0.784], [6.666, 6.116, 10.246], [9.669, 5.615, 6.417], [1.426, 2.919, 9.682], [1.343, 7.011, 2.169], [4.608, 8.769, 3.175], [7.349, 7.953, 2.559], [7.552, 2.699, 3.519], [0.956, 7.868, 4.665], [8.003, 1.899, 6.536], [2.102, 9.5, 2.257], [3.073, 3.883, 5.586], [3.828, 3.238, 9.006], [6.826, 4.411, 8.078], [1.953, 0.496, 9.652], [0.8, 7.271, 7.937], [3.335, 8.538, 5.294], [6.855, 7.129, 7.745], [7.008, 9.984, 5.781], [1.08, 1.404, 1.689], [3.644, 6.205, 3.954], [9.823, 9.51, 6.668], [4.34, 10.371, 0.929]], "Ti": [[10.244, 6.387, 4.764], [7.44, 1.146, 4.518], [2.833, 4.013, 0.104], [4.071, 2.27, 4.993], [0.46, 1.519, 0.064], [5.344, 9.297, 4.847], [8.249, 7.373, 10.138], [2.907, 10.15, 6.042], [2.73, 1.924, 8.489], [0.477, 8.725, 1.511], [5.234, 5.999, 1.053], [0.295, 5.59, 1.136], [1.33, 3.898, 6.142], [7.503, 6.71, 3.73], [5.813, 5.898, 8.461], [6.154, 3.481, 2.682], [10.392, 5.622, 8.207], [10.204, 9.379, 4.696]]}}, "structure_relaxed_by_dft": {"cubic_cell_side_angstrom": 10.396, "positions_angstrom": {"Hf": [[2.696, 6.596, 8.522], [3.548, 9.329, 9.87], [0.479, 9.206, 8.627], [5.944, 0.951, 7.307], [5.288, 1.848, 0.216], [5.028, 5.619, 5.264], [10.06, 1.252, 6.48], [2.732, 7.93, 3.445], [2.714, 4.446, 3.297], [2.937, 0.993, 2.354], [7.904, 8.543, 6.866], [8.128, 0.231, 9.773], [8.246, 3.923, 6.408], [8.077, 3.719, 9.781], [6.047, 9.352, 1.771]], "O": [[1.184, 0.095, 5.16], [9.18, 0.594, 4.593], [6.008, 7.447, 4.993], [8.946, 8.404, 8.737], [4.488, 0.622, 8.966], [4.796, 9.788, 6.556], [9.047, 2.038, 0.072], [2.137, 9.795, 7.598], [1.432, 2.182, 7.071], [10.098, 9.89, 0.178], [3.747, 1.572, 6.72], [6.815, 1.938, 9.056], [3.338, 2.432, 0.906], [9.918, 0.708, 8.463], [1.842, 8.214, 9.936], [1.696, 4.918, 7.501], [7.006, 5.083, 5.246], [8.822, 5.802, 9.121], [5.863, 1.954, 5.457], [10.032, 3.129, 5.588], [4.358, 5.838, 7.131], [5.121, 2.076, 2.426], [1.141, 5.032, 4.524], [8.736, 7.749, 5.044], [9.902, 9.125, 2.833], [4.034, 5.548, 9.723], [1.259, 5.504, 9.891], [9.171, 5.889, 3.341], [7.216, 8.815, 0.13], [4.644, 7.819, 0.844], [6.379, 3.571, 0.711], [7.126, 9.975, 8.155], [6.827, 0.673, 0.891], [2.597, 2.495, 3.686], [1.438, 4.24, 1.716], [4.116, 7.963, 8.59], [4.848, 3.932, 4.019], [3.815, 0.495, 4.317], [9.403, 3.692, 8.135], [6.431, 10.362, 3.499], [9.189, 4.561, 0.865], [6.221, 5.59, 2.601], [3.838, 4.864, 1.606], [9.656, 7.279, 0.749], [6.568, 6.122, 10.207], [9.59, 5.585, 6.385], [1.446, 2.851, 9.618], [1.339, 6.964, 2.16], [4.606, 8.684, 3.151], [7.31, 7.932, 2.55], [7.568, 2.73, 3.533], [0.948, 7.805, 4.658], [8.004, 1.865, 6.503], [2.137, 9.438, 2.165], [3.175, 3.913, 5.61], [3.895, 3.105, 9.058], [6.806, 4.382, 8.004], [2.01, 0.444, 9.747], [0.778, 7.221, 7.861], [3.317, 8.517, 5.287], [6.818, 7.094, 7.73], [6.992, 9.946, 5.74], [1.027, 1.402, 1.753], [3.599, 6.191, 3.948], [9.78, 9.459, 6.62], [4.351, 0.034, 1.059]], "Ti": [[10.204, 6.333, 4.741], [7.441, 1.161, 4.505], [2.798, 4.004, 0.071], [4.105, 2.31, 4.972], [0.46, 1.48, 0.112], [5.329, 9.246, 4.825], [8.177, 7.328, 10.071], [2.93, 10.147, 6.026], [2.752, 1.781, 8.494], [0.483, 8.646, 1.471], [5.13, 6.094, 1.034], [0.247, 5.532, 1.147], [1.391, 3.835, 6.112], [7.479, 6.679, 3.714], [5.769, 5.848, 8.414], [6.183, 3.503, 2.651], [10.321, 5.54, 8.183], [10.172, 9.338, 4.666]]}}, "run_times": ["melt and quench on the learned potential PET-MAD-S 1.6 (with VASP's single points, to correct its pressure), 6 runs (99 to 102 atoms): 3,297 to 8,407 s each on 4 vCPUs (AMD EPYC, Intel Xeon).", "r²SCAN+rVV10 relaxation in VASP, 6 runs (99 to 102 atoms): 673 to 5,756 s each on 16 vCPUs (AMD EPYC, Intel Xeon).", "r²SCAN response to a field in VASP, 4 runs (99 to 102 atoms): 884 to 3,103 s each on 16 vCPUs (AMD EPYC, Intel Xeon).", "r²SCAN+rVV10 force constants in VASP, 4 runs (99 to 102 atoms): 739 to 3,697 s each on 16 vCPUs (AMD EPYC, Intel Xeon).", "r²SCAN+rVV10 elastic constants in VASP, 6 runs (99 to 102 atoms): 1,170 to 3,467 s each on 16 vCPUs (AMD EPYC, Intel Xeon).", "HSE06 levels in VASP, 4 runs (99 to 102 atoms): 191 to 273 s each on 16 vCPUs (AMD EPYC, Intel Xeon).", "r²SCAN optical spectrum in VASP, 4 runs (99 to 102 atoms): 510 to 1,202 s each on 16 vCPUs (AMD EPYC, Intel Xeon)."]}